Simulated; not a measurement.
{"formula": "CaZr4(PO4)6", "space_group": "R-3", "property": "orbital make-up of the electronic states", "method": {"name": "r²SCAN, with Löwdin's projections of the states", "program": "our DFT code", "known_error": "In our tests on 61 crystals, our DFT code and VASP agreed within 0.05 eV on a centre and 1 point on a share nine times in ten, but another choice of orbitals often changes a share by 10 to 60% of itself, and typically moves a centre by 0.1 eV, or by 0.3 for an early metal's d and 0.7 for a metal's p."}, "notes": ["Our DFT code projects the states on free atoms' orbitals, made orthogonal by Löwdin's method, and our own script averages over energy, so counts and shares are approximate.", "A shell's centre is the mean energy of the middle 80% of its filled states, over all its element's atoms, and its marks are the means around their 10% and 90% points. Its count includes its share of the bonds, so a formally empty shell has one too.", "What a shell has below the lowest energy that is counted, as in the 2s bands of N, O and F, is left out, so its count can be short.", "Energies are from the valence-band top, and states are counted down to −12 eV. A shell may have gaps between its marks, so its centre is a mean and needn't be a level. Weight in a distant band can pull a mark far out, and the centre too.", "The shares of the highest filled and the lowest empty state are means over any states that are degenerate with them. Those within 0.3 eV can differ, since a flatter band nearby can outweigh that state.", "The rest of the states lies in shells that aren't named, such as most elements' outer s, or in no orbital, as between the atoms. Most metals' empty p shells aren't projected on, so their neighbours' counts and shares take in part of that weight.", "The empty d shell of Ca is projected on for the shares, and not for the counts.", "The d shell of Ca is wide enough to take in part of the neighbours' states, so its weight in the filled states can be too high.", "The remaining notes are on the crystal's structure and ground state.", "The gap in r²SCAN is typically 20 to 30% too narrow, by our tests."], "structure": {"cell": {"a": 8.855, "c": 22.645}, "sites": [["Ca", "3a", 0, 0, 0], ["Zr", "6c", 0, 0, 0.1485], ["Zr", "6c", 0, 0, 0.3613], ["P", "18f", 0.0109, 0.2929, 0.7469], ["O", "18f", 0.0085, 0.1964, 0.8037], ["O", "18f", 0.013, 0.8301, 0.917], ["O", "18f", 0.0407, 0.2132, 0.4096], ["O", "18f", 0.0422, 0.2089, 0.6932]], "relaxed_in": "r²SCAN", "starting_structure": "a calculated one from the Materials Project"}, "values": {"filled_shells": {"Zr 4d": {"electrons_per_atom": 1.7, "centre_eV": -3.87, "lower_mark_eV": -7.2, "upper_mark_eV": -1.1}, "P 3p": {"electrons_per_atom": 1.0, "centre_eV": -5.0, "lower_mark_eV": -6.0, "upper_mark_eV": -2.4}, "O 2p": {"electrons_per_atom": 5.0, "centre_eV": -2.68, "lower_mark_eV": -6.1, "upper_mark_eV": -0.4}}, "shares_within_0.3_eV_of_the_valence_band_top_percent": {"O 2p": 98, "Zr 4d": 1, "the rest": 1}, "shares_within_0.3_eV_of_the_conduction_band_bottom_percent": {"Zr 4d": 77, "O 2p": 9, "P 3p": 3, "Ca 3d": 3, "the rest": 8}, "shares_of_the_highest_filled_state_percent": {"O 2p": 98, "Zr 4d": 1, "the rest": 1}, "shares_of_the_lowest_empty_state_percent": {"Zr 4d": 72, "O 2p": 9, "Ca 3d": 7, "P 3p": 2, "the rest": 10}}, "ground_state": {"method": "r²SCAN", "program": "our DFT code", "energy_above_hull_meV_per_atom": 0, "magnetic_order": "none"}, "run_times": {"this_property": ["Our DFT code, r²SCAN single point with density of states, 2 runs (35 atoms, 4×4×4 k-mesh, 8×8×8 k-mesh for the density of states): 33 to 34 s each on 16 vCPUs (AMD EPYC).", "Of these, the runs added for the analysis of the shells (methods run: r²SCAN) used 9.1 vCPU-minutes.", "Of these, the runs added for the analysis of the band edges (methods run: r²SCAN) used 8.8 vCPU-minutes.", "A calculation may also rest on runs that weren't added for it."]}}